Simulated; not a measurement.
{"formula": "Cr2NiRh6", "space_group": "Fmmm", "property": "plasma frequency and Fermi velocity", "method": {"name": "r²SCAN", "program": "The DFT code and BoltzTraP2 26.3.1", "known_error": "In our tests on 28 metals, its plasma frequencies missed the measured ones by 13% in the median and were mostly too high, most of all in the magnets Fe and FeSn, at 1.7 and 2.6 times the measured."}, "notes": ["BoltzTraP2 interpolated the bands from 14450 irreducible k-points. The sums over the Fermi surface are at 300 K, without spin–orbit coupling. The plasma frequency is Drude's, unscreened. All electrons are taken to have one mean free path λ, which isn't calculated. Correlations that make electrons heavier are left out.", "These are the figures of the magnetic order that is given, and can change much with that order.", "The remaining notes are on the crystal's structure and ground state.", "r²SCAN puts the magnetic metals Cr, Fe and Co too low in energy beside many of their compounds, so one that has been made can seem unstable, most of all where that element is among its competing phases.", "r²SCAN can give a metal moments that are too large, or that the real one lacks, and can choose the wrong order."], "values": {"plasma_frequency_eV": 5.27, "rms_fermi_velocity_1e5_m_per_s": 3.97, "resistivity_times_mean_free_path_1e-16_ohm_m2": 7.87, "lowest_plasma_frequency_eV": 4.49, "highest_plasma_frequency_eV": 5.73, "resistivity_times_mean_free_path_along_best_axis_1e-16_ohm_m2": 6.91, "resistivity_times_mean_free_path_along_worst_axis_1e-16_ohm_m2": 9.77, "spin_polarisation_of_current_percent": 3}, "structure": {"cell": {"a": 3.786, "b": 11.061, "c": 11.38}, "sites": [["Cr", "8i", 0, 0, 0.3413], ["Ni", "4a", 0, 0, 0], ["Rh", "8h", 0, 0.3362, 0], ["Rh", "16m", 0, 0.1598, 0.1682]], "relaxed_in": "r²SCAN", "starting_structure": "a calculated one from the Alexandria database"}, "ground_state": {"method": "r²SCAN", "program": "dft", "energy_above_hull_meV_per_atom": 62, "magnetic_order": "ferrimagnetic"}, "notes_on_the_results": {"notes": ["The plasma frequency is 5.73 eV along a, 5.50 along c and 4.49 along b, with a root mean square of 5.27.", "The resistivity times λ is 6.91 × 10⁻¹⁶ Ω m² along a, 7.46 along c and 9.77 along b, with a harmonic mean of 7.87.", "The mean plasma frequency is 3.78 eV for the majority spin and 3.67 eV for the minority spin, which add in squares. In these sums the two spins have 0.62 and 0.28 states per eV and atom, with root-mean-square velocities of 3.43 and 4.96 × 10⁵ m/s. With one relaxation time, the current's spin polarisation is 3%, in favour of the majority spin."]}, "run_times": {"this_property": ["r²SCAN single point with band energies, 62 runs (9 atoms, 900 k-points, spin-polarised): from 18 s to 1.7 min (both of those: bands at 438 k-points) on 16 vCPUs, summing to 30 min.", "BoltzTraP2, band interpolation and Boltzmann transport, 4 runs (9 atoms): from 10 s (24 bands, 121 irreducible k-points) to 39 s (25 bands, 2,106 irreducible k-points) on 4 vCPUs (Intel Xeon), summing to 75 s.", "BoltzTraP2, band interpolation and Boltzmann transport, 2 runs (9 atoms, 25 bands): 2.5 min (6,422 irreducible k-points) and 15 min (14,450 irreducible k-points) on 32 vCPUs.", "Together these used 17 vCPU-hours."]}}